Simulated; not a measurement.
{"formula": "Ba3Al2N4", "space_group": "Pnna", "property": "surface energy and band edges", "of": {"face": "(0 1 1)", "termination": "half a plane of N, with half a plane of Al at 0.09 Å, half a plane of N at 0.18 Å and Ba at 0.75 Å beneath it as cut"}, "method": {"name": "r²SCAN on a slab, with HSE06 for the band edges that are marked so", "program": "dft", "known_error": "In our tests on ten faces, ionisation energies were on average 0.4 eV off in HSE06 and 0.8 in r²SCAN, and up to 1.1 and 1.7 too low (MgO), and seven faces' affinities 0.3 and 0.4 eV off on average, and up to 0.9 and 1.2; the surface energy is untested."}, "notes": ["The band edges are the crystal's own, and leave out the face's states in the gap.", "The cut isn't flat, but goes round some atoms.", "The cut breaks 15.7 Ba–N (2.64 to 3.34 Å) and 4.5 Al–N (1.90 to 1.93 Å) bonds per nm², for the two new faces together.", "The slab is bare and stoichiometric. A learned potential (PET-OMat) chose its cut and starting positions, from which r²SCAN relaxed it, with its middle held. A reconstruction may have been missed.", "The remaining notes are on the crystal's structure and ground state.", "The gap in r²SCAN is typically 20 to 30% too narrow, by our tests."], "caution": "Some of these results are doubtful; see the notes after them.", "values": {"surface_energy_J_per_m2": 0.97, "ionisation_energy_eV": 2.31, "electron_affinity_eV": 0.29, "ionisation_energy_hse06_eV": 2.64, "electron_affinity_hse06_eV": 0.04, "gap_at_face_eV": 0.89, "empty_surface_states_below_conduction_bottom_eV": 1.14, "tensile_surface_stress_averaged_over_directions_N_per_m": 0.7, "outer_atoms_move_out_from_slab_middle_A": {"N": -0.42}}, "structure": {"cell": {"a": 6.208, "b": 10.192, "c": 10.07}, "sites": [["Ba", "4c", 0.25, 0, 0.0925], ["Ba", "8e", 0.1174, 0.156, 0.4144], ["Al", "4c", 0.25, 0, 0.7682], ["Al", "4d", 0.6736, 0.25, 0.25], ["N", "8e", 0.0354, 0.0991, 0.6721], ["N", "8e", 0.1436, 0.6452, 0.633]], "relaxed_in": "r²SCAN", "starting_structure": "a calculated one from the Materials Project", "slab": {"atoms": 108, "thickness_A": 21.5, "surface_cell": {"a": 6.21, "b": 14.33, "gamma": 90.0}}}, "ground_state": {"method": "r²SCAN", "program": "dft", "energy_above_hull_meV_per_atom": 0, "magnetic_order": "none"}, "notes_on_the_results": {"notes": ["Relaxing moves Ba atoms by up to 1.3 Å, so the values are of a face that has rearranged, and may no longer end as it was cut.", "The lowest of the face's empty states lies only 1.42 eV under the vacuum level, and so may reach well outside the face."]}, "run_times": {"this_property": ["The learned potential PET-OMat, first guess at the structure, which DFT may not use (36 atoms): 8 s on 4 vCPUs (Intel Xeon).", "The learned potential PET-OMat, screening and relaxations of candidate slabs, 4 runs: from 83 s (at most 128 atoms, 1 face) to 11 min (at most 128 atoms, 12 faces) on 16 vCPUs, summing to 18 min.", "r²SCAN relaxation in a fixed cell, 6 runs (cell with vacuum): from 39 s (72 atoms, 6 k-points, 6 steps) to 2.2 min (108 atoms, 9 k-points, 7 steps) on 16 vCPUs (AMD EPYC), summing to 8.1 min.", "r²SCAN single point, 12 runs: from 14 s (36 atoms, 54 k-points) to 88 s (108 atoms, 15 k-points, cell with vacuum) on 16 vCPUs, summing to 7.5 min.", "r²SCAN single point (36 atoms, 32 k-points): 36 s on 4 vCPUs (AMD EPYC).", "r²SCAN single point with band energies, 3 runs (108 atoms, cell with vacuum): from 2.1 min (15 k-points, bands at 17 k-points) to 2.8 min (9 k-points, bands at 14 k-points) on 16 vCPUs (AMD EPYC), summing to 7.2 min.", "r²SCAN single point with band energies, 2 runs (36 atoms, bands at 1 k-point): 30 s (12 k-points) and 33 s (16 k-points) on 4 vCPUs (AMD EPYC).", "HSE06 single point with band energies (36 atoms, 16 k-points, bands at 2 k-points): 24 s on 32 vCPUs (AMD EPYC).", "HSE06 single point, 3 runs (72 atoms, cell with vacuum): from 65 min (4 k-points) to 2.6 h (6 k-points) on 16 vCPUs (AMD EPYC), summing to 5.3 h.", "Together these used 97 vCPU-hours.", "These runs were for 3 cuts of its faces together."]}}